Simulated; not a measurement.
{"formula": "CsKNp2O7", "space_group": "P4/mmm", "property": "refractive index and optical absorption", "method": {"name": "r²SCAN by independent particles, moved to HSE06's gap, without excitons, local fields, phonons or spin–orbit coupling", "program": "dft", "known_error": "We have no test on magnets, and in our tests on 54 other crystals with direct gaps over 1.2 eV, it missed the refractive index measured below the gap by 3% on average."}, "notes": ["In a magnet one shift for all transitions is crude, and those within an ion's own shell, which colour many such crystals, are missing. With Np, spin–orbit coupling could lower the edge by anything from almost nothing to about 1.2 eV, and no value from this spectrum is corrected for that. If p, d or f levels of Np form a band edge, spin–orbit coupling mixes them, which can brighten a weak or forbidden transition, though not one that parity forbids, and can shrink the spread between polarisations. r²SCAN misplaces the f levels of Np, so the transitions from or to them are unreliable.", "Spin–orbit coupling, which is left out, splits a partly filled f shell, and may change the gap and this spectrum markedly.", "The onsets share the error of HSE06's gap. We have no test on such magnets, and in our tests on four magnetic dioxides of actinides HSE06 missed the measured gap by 0.3 eV on average.", "The remaining notes are on the crystal's structure and ground state.", "A partly filled 5f shell has several states in r²SCAN, and a calculation can end in one that is up to 0.1 eV per atom above the lowest, with another gap and another ranking of the magnetic orders.", "The ground state's moments on neptunium are the spins alone, without the orbital moments that spin–orbit coupling brings. The real moments on neptunium, and their order, may be quite different, or they may vanish.", "r²SCAN puts the filled 5f levels of neptunium too high and the empty ones too low, so the real gap may be much wider than r²SCAN's, as it was by 1.5 to 2 eV in our tests of three dioxides.", "With spin–orbit coupling a gap in r²SCAN is usually too narrow, so it needn't be nearer the real one than the gap without.", "r²SCAN can choose the wrong magnetic order, or give one to a crystal that really has none."], "structure": {"cell": {"a": 4.225, "c": 10.79}, "sites": [["Cs", "1a", 0, 0, 0], ["K", "1b", 0, 0, 0.5], ["Np", "2h", 0.5, 0.5, 0.305], ["O", "1d", 0.5, 0.5, 0.5], ["O", "2h", 0.5, 0.5, 0.1332], ["O", "4i", 0, 0.5, 0.3147]], "relaxed_in": "r²SCAN", "starting_structure": "a calculated one from the Alexandria database"}, "values": {"refractive_index_at_long_wavelengths": 2.1, "electronic_permittivity": 4.4, "refractive_index_at_589_nm": 2.19, "refractive_index_at_589_nm_by_polarisation": {"across c": 2.21, "along c": 2.15}, "birefringence_at_long_wavelengths": 0.029, "birefringence_at_589_nm": 0.063, "abbe_number": 16, "onset_of_direct_absorption_at_1_per_μm_eV": 3.9, "onset_above_band_gap_eV": 0.71, "onset_of_direct_absorption_at_10_per_μm_eV": 3.98, "direct_absorption_at_589_nm_per_μm": 0, "efficiency_of_an_ideal_solar_cell_0.5_μm_thick_by_direct_absorption_percent": 0.4}, "ground_state": {"method": "r²SCAN", "program": "dft", "energy_above_hull_meV_per_atom": 28, "magnetic_order": "antiferromagnetic"}, "notes_on_the_results": {"notes": ["Every transition is moved up by 1.46 eV, which makes the least direct gap 3.20 eV, as in HSE06. That is also its band gap.", "The transition across r²SCAN's least direct gap is forbidden or nearly so: its Kane energy 2|p|²/m is under 0.01 eV. The first transition at that point whose mean Kane energy is 1 eV or more lies 0.80 eV higher.", "Direct absorption that is under 1 per μm, but can still matter in a thick piece, begins at the least direct gap of 3.20 eV.", "Some polarisation reaches 1 per μm at 3.88 eV, and at 4.10 eV all of them do, a spread of 0.22 eV. By axis, it is first reached at 3.88 eV across c and 4.10 eV along c.", "Up to 10 eV, the mean ε₂, smoothed by 0.1 eV, has peaks of 5.4 at 4.9 eV, 4.7 at 6.3 eV, 4.6 at 6.9 eV and 4.0 at 8.3 eV.", "Sunlight (AM1.5G) offers 1.1 mA/cm² above the band gap of 3.20 eV, of which a film 500 nm thick on a mirror, with no reflection at its front, absorbs 0.2. With only the radiative loss of a perfect absorber with that gap, a film's efficiency would be 0.4%."]}, "run_times": {"this_property": ["HSE06 single point with band energies, 2 runs (22 atoms, 18 k-points, bands at 6 k-points, spin-polarised): 3.5 to 5.4 min each on 16 vCPUs.", "PBEsol+U single point, 2 runs (22 atoms, 8 k-points, spin-polarised): 29 to 32 s each on 4 vCPUs (Intel Xeon).", "PBEsol+U search for the lowest filling of the orbitals (22 atoms, 8 k-points, spin-polarised, light settings): 24 s on 4 vCPUs (Intel Xeon).", "r²SCAN single point with independent-particle optics, 2 runs (22 atoms, 100 k-points, spin-polarised): 21 s (1 k-point for the optics, 82 empty bands) and 13 min (125 empty bands, k·p interpolation between the k-points) on 16 vCPUs.", "Together these used 6.1 vCPU-hours."]}}